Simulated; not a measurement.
{"formula": "Sr2MgWO6", "space_group": "I4/m", "property": "infrared spectrum", "method": {"name": "r²SCAN, from the harmonic vibrations at Γ and the Born charges", "program": "dft", "known_error": "In our tests of r²SCAN on 200 measured infrared and Raman lines of 41 crystals, half of the frequencies were within 1.6% and nine in ten within 7%, soft ones worst, but no intensity was compared with a measurement."}, "notes": ["By symmetry, the optical modes are 3Ag + 3Bg + 3Eg, seen in Raman spectra alone; 4Au + 5Eu, seen in infrared spectra alone; and Bu, seen in neither.", "The lines are at their harmonic, transverse frequencies. Stability away from Γ wasn't calculated. Only some are described one by one, mostly the strongest. Intensities are areas, averaged over directions and for a mole of the formula as it's written. A relative one has the largest as 100, and is null where symmetry forbids the line. Brackets give the direction of the field that is absorbed. Only the main shares of the kinetic energy are given. A line with no motion named may still stretch bonds.", "The values leave out spin–orbit coupling.", "The remaining notes are on the crystal's structure and ground state.", "In a wide-gap oxide of Ti, V, Nb, Ta, Mo or W, the gap in r²SCAN is typically 0 to 15% below the measured edge of absorption, by our tests."], "caution": "Some of these results are doubtful; see the notes after them.", "values": {"infrared_active_lines": 9, "strongest_line_cm-1": 295, "its_intensity_km_per_mol": 2844, "total_intensity_km_per_mol": 9442, "highest_polar_longitudinal_frequency_cm-1": 766, "lines": [{"frequency_cm-1": 27, "symmetry": "Eg", "relative_intensity": null, "raman_active": true, "kinetic_energy": "O 95%"}, {"frequency_cm-1": 130, "symmetry": "Eu (⊥ c)", "relative_intensity": 26, "raman_active": false, "kinetic_energy": "Sr 62%, W 19%, O 18%"}, {"frequency_cm-1": 152, "symmetry": "Au (∥ c)", "relative_intensity": 10, "raman_active": false, "kinetic_energy": "Sr 63%, W 23%"}, {"frequency_cm-1": 250, "symmetry": "Eu (⊥ c)", "relative_intensity": 8, "raman_active": false, "kinetic_energy": "O 97%"}, {"frequency_cm-1": 295, "symmetry": "Eu (⊥ c)", "relative_intensity": 100, "raman_active": false, "kinetic_energy": "O 64%, W 27%"}, {"frequency_cm-1": 301, "symmetry": "Au (∥ c)", "relative_intensity": 64, "raman_active": false, "kinetic_energy": "O 69%, W 25%"}, {"frequency_cm-1": 366, "symmetry": "Eu (⊥ c)", "relative_intensity": 13, "raman_active": false, "kinetic_energy": "Mg 85%"}, {"frequency_cm-1": 638, "symmetry": "Eu (⊥ c)", "relative_intensity": 73, "raman_active": false, "kinetic_energy": "O 97%", "motion": "stretches W–O"}, {"frequency_cm-1": 642, "symmetry": "Au (∥ c)", "relative_intensity": 34, "raman_active": false, "kinetic_energy": "O 97%", "motion": "stretches W–O"}, {"frequency_cm-1": 853, "symmetry": "Ag", "relative_intensity": null, "raman_active": true, "kinetic_energy": "O 100%", "motion": "stretches W–O"}], "all_absorbing_lines_cm-1": [130, 152, 250, 295, 301, 361, 366, 638, 642], "their_relative_intensities": [26, 10, 8, 100, 64, 3, 13, 73, 34]}, "structure": {"cell": {"a": 5.57, "c": 7.971}, "sites": [["Sr", "4d", 0, 0.5, 0.25], ["Mg", "2a", 0, 0, 0], ["W", "2b", 0, 0, 0.5], ["O", "4e", 0, 0, 0.259], ["O", "8h", 0.2237, 0.2946, 0]], "relaxed_in": "r²SCAN", "starting_structure": "a calculated one from the Materials Project"}, "measured": ["The measured highest zone-centre phonon that isn't an LO mode is 857 cm⁻¹ (quoted by Andrews et al., Dalton Transactions, 2015).", "A measured frequency includes anharmonicity, which a harmonic one leaves out, and a mode that the measurement doesn't see can lie higher."], "ground_state": {"method": "r²SCAN", "program": "dft", "energy_above_hull_meV_per_atom": 0, "magnetic_order": "none"}, "notes_on_the_results": {"notes": ["The Born charges, as means over directions and each element's atoms, are 2.54 for Sr, 2.77 for Mg, 6.71 for W and −2.43 for O.", "The lowest vibration at Γ, at 27 cm⁻¹, is too near zero to tell whether the crystal would distort."]}, "run_times": {"this_property": ["r²SCAN DFPT Γ-point phonons, permittivity and Born charges with their ground state (10 atoms, 4×4×4 k-mesh, 4×4×4 k-mesh for the field's response in a reduced basis): 64 s on 16 vCPUs (AMD EPYC)."]}}